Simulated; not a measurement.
{"step": "hfac* + H2O* → Hhfac* + OH*", "abbreviations": {"Hhfac": "hexafluoroacetylacetone (enol), C5H2O2F6", "hfac": "hexafluoroacetylacetonate, C5HO2F6"}, "face": "Ir(111)", "about": "Part of a network of reactions for the thermal atomic layer deposition of Ir on itself. The slab was cut from the crystal at rev-vdW-DF2's lattice (a = 3.859 Å), and is 11.1 Å thick, with its lowest 67% of atoms held. In rev-vdW-DF2's tests of this slab with Cl, CO and an adatom, a finer k-mesh than the energies' moved an energy of adsorption by up to 0.02 eV (1.0%), a wider cell (where the site was the same) by 0.05 eV (2.3%), and more held layers by 0.06 eV (2.9%), where the percentages are of those energies' mean size.", "method": "Plane-wave PAW DFT in our DFT code. rev-vdW-DF2 made the structures and vibrations, from starts that learned potentials proposed, and r²SCAN+rVV10, optB88-vdW and RPBE are single points on those structures. optB88-vdW is close kin to rev-vdW-DF2, so their agreement shows little, and RPBE has no dispersion, so it binds large fragments too weakly. A star marks what is adsorbed. Each fragment is alone in its cell on a clean face, where a film that grows is crowded and rough. Energies are electronic, with no zero-point energy unless they say so. The slab is Ir150, with its lowest 100 atoms held, in a cell of 1.61 nm² by 30 Å, with a dipole correction. Its k-mesh is 2×2 shifted for structures and 3×3 shifted for energies, which are extrapolated from a Gaussian smearing of 0.2 eV. Each energy had a search for lower electronic states. rev-vdW-DF2's also tested for a magnet, and the other methods have spin only where it found one. Wavenumbers are with the slab held still, so by the reduced mass the stretch of a bond to one of its atoms is too low, by up to about half where that atom is much the lighter. Reactants and products are each at their lowest found, and apart, from runs that aren't among those timed here. Atoms count as bonded within 1.22 times the sum of their covalent radii plus 0.1 Å, and hollows of different stacking aren't told apart.", "search": "The learned potential PET-MAD began 18 scans and 40 guesses with the bonds half made, and refined the lowest, which it also tried at 24 other places. Another learned potential climbed from 32 copies of the lowest tops. DFT tried 3 of the lowest paths, and a lower one may exist. Moves between sites and conformers are taken to be faster than the step. One calculator jumped between all these structures, which is the likely cause of any warning on its trajectory's energy.", "known_errors": ["Against 15 barriers of small molecules on Ru, Rh, Ir and NiAl, derived from measurements (three are those of functionals that match molecular beams, one of them RPBE), the mean absolute error was 0.41 eV (46% of the mean size) in rev-vdW-DF2, 0.50 (55%) in r²SCAN+rVV10, 0.35 (39%) in optB88-vdW and 0.16 (18%) in RPBE. On average rev-vdW-DF2 put the 7 from the gas 0.56 eV (77%) too low, the 5 splittings on the surface 0.29 eV (31%) too low and the 3 recombinations 0.28 eV (22%) too high. In rev-vdW-DF2, 29 differences between them of over 0.2 eV (0.87 on average) were 58% off, and 86% had the right sign. So rev-vdW-DF2 missed our pass mark (0.2 eV and 25%, with differences under 50% off and 85% right in sign). RPBE met it. Trends between faces are barely tested. No measured case had a halogen, a precursor or a large ligand, or was on Mo or a silicide.", "A random 162 steps were searched again on PET-MAD alone, about three times as hard and from another seed. In rev-vdW-DF2 its top was over 0.1 eV lower (about 14% of a typical barrier) in 24, and that much higher in 11. Only 10 of the lower ones were converged saddles that lead to the products, and those were at most 0.5 eV lower.", "As a test of the program alone, VASP made r²SCAN+rVV10 single points on the same structures for 1099 steps of smaller fragments without spin. Its barriers differed from our DFT code's by a mean 0.004 eV (0.6% of their mean size), and by at most 0.03."], "outcome": "The top is a saddle that was converged on DFT's forces, with a negative curvature along its mode. DFT relaxations from its two sides gave the structures before and after it. Those could stop at 0.05 eV/Å, so either may be a shelf and no true minimum.", "top_above_the_reactants_eV": {"rev-vdW-DF2": 0.12, "r²SCAN+rVV10": 0.14, "optB88-vdW": 0.1, "RPBE": 0.22, "range": "0.12 eV, 83% of their mean size (0.04 eV without RPBE)"}, "reaction_energy_eV": {"rev-vdW-DF2": 0.2, "r²SCAN+rVV10": 0.21, "optB88-vdW": 0.21, "RPBE": 0.29, "range": "0.09 eV, 40% of their mean size (0.01 eV without RPBE)", "signs": "agree"}, "rates": {"about": "By transition-state theory, at kT/h over the highest in free energy of the top and the two sides, with no tunnelling, diffusion or count of equivalent paths. Where two fragments meet, a constant is per site, and is to be multiplied by both coverages. The adsorbate's atoms vibrate harmonically on a rigid slab, with imaginary modes and those under 50 cm⁻¹ raised to that, which understates the entropy of what is loosely bound.", "°C": [200, 300, 400], "forward": {"rev-vdW-DF2_zero_point_change_to_the_top_eV": -0.01, "rev-vdW-DF2_prefactor_over_the_top_at_300_°C_per_s": "1.9e+11", "log10_rate_constant_per_s": {"rev-vdW-DF2": [9.2, 9.6, 9.9], "r²SCAN+rVV10": [9.1, 9.6, 9.9], "optB88-vdW": [9.1, 9.5, 9.8], "RPBE": [8.2, 8.8, 9.2], "range": [1.0, 0.8, 0.7], "range_without_RPBE": [0.1, 0.1, 0.1]}}, "backward": "In every method its free energy only falls, so it's at the theory's ceiling of kT/h, about 1e13 per s."}, "in_rev-vdW-DF2": {"apart": {"hfac*": "O to 1 Ir; C to 1 Ir (×3); O to 2 Ir", "H2O*": "O to 1 Ir", "OH*": "O to 2 Ir", "Hhfac*": "O to 1 Ir; C to 1 Ir (×3)"}, "along_the_path": {"before": {"eV_against_the_top_on_the_structures_mesh": -0.48, "parting_O15–H16_Å": 1.01, "forming_O1–H16_Å": 1.72, "bonded": "O to 1 Ir (×3); C to 1 Ir (×3)"}, "top": {"eV_against_the_top_on_the_structures_mesh": 0.0, "parting_O15–H16_Å": 1.79, "forming_O1–H16_Å": 1.02, "bonded": "O to 1 Ir (×3); C to 1 Ir (×3)"}, "after": {"eV_against_the_top_on_the_structures_mesh": -0.01, "parting_O15–H16_Å": 2.19, "forming_O1–H16_Å": 1.01, "bonded": "O to 1 Ir (×3); C to 1 Ir (×3)"}}, "at_the_top": {"bonds_to_the_slab_Å": {"O1–Ir(s)": [2.25], "C2–Ir(s)": [2.14], "C3–Ir(s)": [2.16], "C5–Ir(s)": [2.17], "O6–Ir(s)": [2.03], "O15–Ir(s)": [2.02]}, "own_bonds_Å": {"O1–C2": 1.42, "C2–C3": 1.45, "C3–C5": 1.49, "C5–O6": 1.39, "C5–C7": 1.54, "C7–F8": 1.35, "C7–F9": 1.36, "C7–F10": 1.35, "C2–C11": 1.53, "C11–F12": 1.35, "C11–F13": 1.35, "C11–F14": 1.35}, "bader_charge_e": -1.09, "bader_charges_e": {"O1": -1.03, "C2": 0.41, "C3": -0.06, "C5": 0.49, "O6": -0.95, "C7": 1.75, "F8": -0.64, "F9": -0.61, "F10": -0.64, "C11": 1.77, "F12": -0.63, "F13": -0.61, "F14": -0.64, "O15": -0.99}, "work_function_eV": {"clean": 5.75, "with_it": 5.76}, "d_band_centre_of_the_bonded_atoms_when_clean_eV": -2.13, "largest_move_of_a_slab_atom_Å": 0.24, "wavenumbers_cm-1": "54i 60 62 66 70 81 83 126 149 172 200 216 229 250 267 306 336 342 395 420 465 474 482 505 515 551 564 602 662 691 720 754 805 877 883 918 956 972 1039 1063 1079 1096 1109 1144 1181 1212 1227 1383 2899 3053 3635", "structure_Å": "O1 0.00 0.00 2.19; C2 -0.38 -1.37 2.20; C3 -1.71 -1.94 2.19; H4 -1.79 -2.92 2.66; C5 -2.99 -1.18 2.06; O6 -2.76 0.18 1.95; C7 -3.96 -1.46 3.22; F8 -5.13 -0.82 3.07; F9 -3.41 -1.02 4.39; F10 -4.21 -2.78 3.36; C11 0.61 -2.08 3.13; F12 1.91 -1.80 2.84; F13 0.40 -1.67 4.40; F14 0.47 -3.42 3.11; O15 -0.88 2.46 2.09; H16 -0.72 0.70 2.36; H17 -1.65 2.91 2.49; Ir(s) 0.51 0.40 0.03; Ir(s) -0.83 -2.01 0.22; Ir(s) -3.64 -1.92 0.12; Ir(s) -2.34 0.45 -0.02; Ir(s) -0.89 2.78 0.09"}}, "notes": ["Whatever has over nine atoms other than H is in a wider cell than the rest. Each energy is taken against its own cell's clean slab.", "In rev-vdW-DF2, r²SCAN+rVV10, optB88-vdW, RPBE the top lies below the reactants or the products, so the barrier is only the rise to the higher of those."], "notes_on_the_results": {"doubts": ["The minimum just before the top, with the reactants side by side, lies 0.36 eV below them apart, so the barrier from there is that much higher."]}, "run_times": ["a search for a fragment's poses with the learned potential PET-MAD (164 atoms): 2,078 s on 16 vCPUs (Intel Xeon).", "a search for a step's saddles with the learned potential PET-MAD (167 atoms): 2,451 s on 16 vCPUs (Intel Xeon).", "rev-vdW-DF2 search for a saddle and its ends in our DFT code, with the learned potential PET-MAD choosing the steps (167 atoms): 4,420 s on 16 vCPUs (AMD EPYC).", "rev-vdW-DF2 relaxation of a slab in our DFT code (150 atoms): 177 s on 16 vCPUs (AMD EPYC).", "a run of our DFT code that needed more memory, 2 runs (150 to 167 atoms): 260 to 333 s each on 16 vCPUs (AMD EPYC).", "rev-vdW-DF2 single point on a slab in our DFT code, with a search for lower electronic states, 2 runs (150 to 167 atoms): 962 to 1,448 s each on 32 vCPUs (AMD EPYC, Intel Xeon).", "r²SCAN+rVV10 single point on a slab in our DFT code, with a search for lower electronic states, 2 runs (150 to 167 atoms): 475 to 981 s each on 16 vCPUs (AMD EPYC, Intel Xeon).", "optB88-vdW single point on a slab in our DFT code, with a search for lower electronic states, 2 runs (150 to 167 atoms): 189 to 367 s each on 16 vCPUs (AMD EPYC).", "RPBE single point on a slab in our DFT code, with a search for lower electronic states, 2 runs (150 to 167 atoms): 123 to 235 s each on 16 vCPUs (AMD EPYC).", "rev-vdW-DF2 single point on a slab in our DFT code, with a search for lower electronic states (150 atoms): 111 s on 16 vCPUs (AMD EPYC).", "searches for saddles and their ends with a learned potential, and not DFT (167 atoms): 22 s on one shared H100.", "rev-vdW-DF2 force constants of an adsorbate by finite differences in our DFT code, 3 runs (167 atoms): 2,148 to 5,030 s each on 16 vCPUs (AMD EPYC, Intel Xeon)."]}